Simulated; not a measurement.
{"formula": "YVO4", "space_group": "I4_1/amd", "property": "the band gap in LAK, TASK, mTASK or HLE17, semilocal stand-ins for a hybrid", "method": {"name": "a meta-GGA made for gaps, starting from the crystal as relaxed in r²SCAN", "program": "VASP 6.6.1", "settings": {"functional": "TASK"}, "run_in": "TASK", "in_general": "Each meta-GGA is self-consistent on the ground state's structure and magnetic order, without spin–orbit coupling. In our tests against measured gaps, mean errors for s–p semiconductors and wide-gap insulators were: TASK +0.1 and −0.5 eV, mTASK +0.4 and +0.5, LAK −0.2 and −2.4, HLE17 −0.3 and −1.7, and r²SCAN −0.6 and −2.5. All were low for oxides with empty d shells, and TASK averaged −0.7 in oxides and fluorides. VASP gives the levels, and our own scripts find the band edges. Any check in GPAW calls Libxc through a wrapper of our own for LAK and HLE17, and makes some of its PAW files afresh."}, "values": {"band_gap_in_TASK_in_eV": 3.84, "excess_of_the_least_direct_gap_over_the_band_gap_in_TASK_in_eV": 0}, "structure": {"origin_choice": 2, "cell": {"a": 7.129, "c": 6.284}, "sites": [["Y", "4a", 0, 0.75, 0.125], ["V", "4b", 0, 0.25, 0.375], ["O", "16h", 0, 0.066, 0.2014]], "relaxed_in": "r²SCAN", "starting_structure": "a measured one from the Crystallography Open Database"}, "notes_on_the_results": {"notes": ["Band gap in TASK, by VASP, on the structure that r²SCAN gave: 3.84 eV, direct, at Γ.", "Band gap in r²SCAN itself, by our DFT code in the ground state: 3.34 eV, direct, at Γ."]}, "run_times": {"this_calculation": ["VASP, TASK ground state and band-edge search (12 atoms, 4×4×4 k-mesh): 3.0 min on 16 vCPUs (AMD EPYC)."]}}